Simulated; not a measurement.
{"formula": "Ba3InSn2O9", "space_group": "P-3m1", "property": "electric field gradients and quadrupole couplings", "method": {"name": "r²SCAN", "program": "dft", "known_error": "In our tests on 74 crystals, none a known magnet or with a U, 83 quadrupole couplings lay typically 10% from the measured ones, but small ones can be far off, and in four salts with nearly degenerate d orbitals Fe's Mössbauer splittings were mostly 1.6 to 3 times too large."}, "notes": ["The gradients are for atoms at rest. Vzz is the tensor's principal value of largest size. A coupling is the size of eQVzz/h, for the isotope's tabulated quadrupole moment Q (Stone, IAEA, INDC(NDS)-0833, 2021). A site's number counts its element's sites in the structure's order.", "Spin–orbit coupling is left out, which can move the gradients at and beside In and Sn. In our tests it moved some heavy elements' by next to nothing, and Bi's in Bi₂Se₃ by over half.", "The gradients are those of the magnetic state, whose order, uneven filling of the orbitals or slight distortion can give a site a gradient or an asymmetry that the structure's symmetry forbids. Where it makes a site's atoms differ, the largest is given. An NQR line leaves out the hyperfine field of that order, which would split it.", "The remaining notes are on the crystal's structure and ground state.", "r²SCAN can give a metal moments that are too large, or that the real one lacks, and can choose the wrong order."], "caution": "Some of these results are doubtful; see the notes after them.", "values": {"sites": {"Ba1": {"Vzz_1e21_V_per_m2": -0.45, "asymmetry": 0.0, "isotope": "137Ba", "quadrupole_coupling_size_MHz": 2.58, "highest_NQR_line_MHz": 1.29}, "Ba2": {"Vzz_1e21_V_per_m2": 0.46, "asymmetry": 0.0, "isotope": "137Ba", "quadrupole_coupling_size_MHz": 2.64, "highest_NQR_line_MHz": 1.32}, "In": {"Vzz_1e21_V_per_m2": -0.69, "asymmetry": 0.0, "Vzz_axis": "along c", "isotope": "115In", "quadrupole_coupling_size_MHz": 12.9, "highest_NQR_line_MHz": 2.15}, "Sn": {"Vzz_1e21_V_per_m2": 0.31, "asymmetry": 0.0}, "O1": {"Vzz_1e21_V_per_m2": 9.03, "asymmetry": 0.03, "isotope": "17O", "quadrupole_coupling_size_MHz": 5.59, "highest_NQR_line_MHz": 1.68}, "O2": {"Vzz_1e21_V_per_m2": 6.97, "asymmetry": 0.0, "isotope": "17O", "quadrupole_coupling_size_MHz": 4.31, "highest_NQR_line_MHz": 1.29}}}, "structure": {"cell": {"a": 5.895, "c": 7.253}, "sites": [["Ba", "1a", 0, 0, 0], ["Ba", "2d", "1/3", "2/3", 0.3375], ["In", "1b", 0, 0, 0.5], ["Sn", "2d", "1/3", "2/3", 0.8369], ["O", "3e", 0.5, 0, 0], ["O", "6i", 0.1705, 0.8295, 0.6725]], "relaxed_in": "r²SCAN", "starting_structure": "a calculated one from the Alexandria database"}, "ground_state": {"method": "r²SCAN", "program": "dft", "energy_above_hull_meV_per_atom": 42, "magnetic_order": "ferromagnetic", "kind_of_order_is_decided_in_this_method": false}, "notes_on_the_results": {"notes": ["By Löwdin's projections, In's p orbital along the axis of Vzz holds 0.42 electrons, and the two across it 0.42 each on average. These counts move charge from anions to cations, so they compare only between sites with like neighbours, and to about 0.03 electron. In our tests an imbalance of under 0.2 electron followed the gradient poorly.", "At Ba1, Ba2, Sn, O1 and O2, a coarser mesh of k-points may change the gradient by up to a quarter, or by 0.04 × 10²¹ V/m² where it is small.", "The remaining notes are on the crystal's structure and ground state.", "The magnetic order is undecided, since a rougher run with opposed spins, which are slight within the atomic spheres, ended near or below parallel spins and wasn't followed up.", "The ground state's Fermi level lies about 0.2 eV below a gap of about 2.1 eV, with 1 hole between them for every 15 atoms. The crystal's carriers and moments are those of holes in its anions' p bands. A functional without exact exchange spreads such holes too far, and so can a hybrid on the same symmetric structure. A real crystal would probably trap them, on single anions or in bonds between two, and not be a magnetic metal."]}, "run_times": {"this_property": ["r²SCAN single point with electric field gradients, 2 runs (15 atoms, spin-polarised): 30 s (525 k-points) and 39 s (972 k-points) on 16 vCPUs (AMD EPYC).", "r²SCAN single point (15 atoms, 525 k-points, spin-polarised): 25 s on 16 vCPUs (AMD EPYC).", "Together these used 25 vCPU-minutes."]}}